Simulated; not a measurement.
{"formula": "HgGeSe", "space_group": "Pmn2_1", "property": "electric field gradients and quadrupole couplings", "method": {"name": "r²SCAN+rVV10", "program": "dft", "known_error": "These runs use's own PAW data, which differ from the ground state's."}, "notes": ["The gradients are for atoms at rest. Vzz is the tensor's principal value of largest size. A coupling is the size of eQVzz/h, for the isotope's tabulated quadrupole moment Q (Stone, IAEA, INDC(NDS)-0833, 2021).", "Spin–orbit coupling is left out, which can move the gradients at and beside Hg. In our tests it moved some heavy elements' by next to nothing, and Bi's in Bi₂Se₃ by over half.", "We haven't compared a gradient at Hg with measurement, so the known error doesn't cover it."], "caution": "Some of these results are doubtful; see the notes after them.", "values": {"sites": {"Hg": {"Vzz_1e21_V_per_m2": 3.6, "asymmetry": 0.69, "Vzz_axis": "along a", "isotope": "201Hg", "quadrupole_coupling_size_MHz": 33.7, "highest_NQR_line_MHz": 18.2}, "Ge": {"Vzz_1e21_V_per_m2": -6.68, "asymmetry": 0.54, "isotope": "73Ge", "quadrupole_coupling_size_MHz": 31.7, "highest_NQR_line_MHz": 5.15}, "Se": {"Vzz_1e21_V_per_m2": -7.55, "asymmetry": 0.84}}}, "structure": {"cell": {"a": 3.644, "b": 7.457, "c": 5.806}, "sites": [["Hg", "2a", 0, 0.0284, 0], ["Ge", "2a", 0, 0.6318, 0.353], ["Se", "2a", 0, 0.6026, 0.7954]], "relaxed_in": "r²SCAN+rVV10", "starting_structure": "a calculated one from the Alexandria database"}, "ground_state": {"method": "r²SCAN+rVV10", "program": "dft", "energy_above_hull_meV_per_atom": 83, "magnetic_order": "none"}, "notes_on_the_results": {"notes": ["Where the asymmetry is near 1, Vzz's sign and axis say little.", "The remaining notes are on the crystal's structure and ground state.", "The crystal's relaxation moved far from the starting structure.", "Another structure of this formula, one from Alexandria in space group P2_1/m, lies 12 meV per atom below the crystal.", "In r²SCAN+rVV10, a gap as narrow as this crystal's is often half the real one, or less."]}, "run_times": {"this_property": ["r²SCAN+rVV10 single point with electric field gradients (6 atoms, 240 k-points): 24 s on 4 vCPUs (Intel Xeon)."]}}